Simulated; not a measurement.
{"formula": "Cs2CeAg2Se4", "space_group": "C2/m", "property": "refractive index and optical absorption", "method": {"name": "r²SCAN+rVV10 by independent particles, moved to HSE06's gap, without excitons, local fields, phonons or spin–orbit coupling", "program": "dft", "known_error": "In our tests on 54 crystals with direct gaps over 1.2 eV, it missed the refractive index measured below the gap by 3% on average, while Abbe numbers were about a quarter too high, and absorption near the edge was often only half the measured."}, "notes": ["The onsets share the error of HSE06's gap. In our three tests on gaps that end in an empty f level, HSE06 without spin–orbit coupling lay 0 to 1.1 eV above the measured optical gap.", "The remaining notes are on the crystal's structure and ground state.", "r²SCAN leaves the 4f electron of trivalent Ce at the Fermi level, which can make an insulator a metal. A partly filled 4f shell has several states in r²SCAN, and a calculation can end in one that is up to 0.1 eV per atom above the lowest.", "r²SCAN+rVV10 puts Cu's and Ag's filled d levels too high, so such a compound's gap is typically 0.6 to 1.1 eV too narrow, and can close."], "caution": "Some of these results are doubtful; see the notes after them.", "structure": {"cell": {"a": 15.595, "b": 4.309, "c": 8.402, "beta": 108.58}, "sites": [["Cs", "4i", 0.1358, 0, 0.5674], ["Ag", "4i", 0.319, 0, 0.0174], ["Ce", "2a", 0, 0, 0], ["Se", "4i", 0.1903, 0, 0.1785], ["Se", "4i", 0.4871, 0, 0.2244]], "relaxed_in": "r²SCAN+rVV10", "starting_structure": "a calculated one from the Alexandria database"}, "values": {"refractive_index_at_long_wavelengths": 2.51, "electronic_permittivity": 6.29, "refractive_index_at_589_nm": 2.7, "refractive_index_at_589_nm_by_polarisation": {"at 43° from c": 2.48, "along b": 2.68, "at 25° from a": 2.92}, "birefringence_at_long_wavelengths": 0.341, "birefringence_at_589_nm": 0.438, "abbe_number": null, "onset_of_direct_absorption_at_1_per_μm_eV": 1.49, "onset_above_band_gap_eV": 0.32, "onset_of_direct_absorption_at_10_per_μm_eV": 2.03, "direct_absorption_at_589_nm_per_μm": 15, "efficiency_of_an_ideal_solar_cell_0.5_μm_thick_by_direct_absorption_percent": 20.4}, "ground_state": {"method": "r²SCAN+rVV10", "program": "dft", "energy_above_hull_meV_per_atom": 0, "magnetic_order": "none"}, "notes_on_the_results": {"notes": ["Every transition is moved up by 0.98 eV, which makes the least direct gap 1.45 eV, as in HSE06. The band gap in HSE06 is 1.17 eV, and without phonons nothing is absorbed between the two.", "The transition across r²SCAN+rVV10's least direct gap, at Γ, is forbidden or nearly so: its Kane energy 2|p|²/m is under 0.01 eV. The first transition at that point whose mean Kane energy is 1 eV or more lies 1.79 eV higher.", "Some polarisation reaches 1 per μm at 1.46 eV, and at 1.90 eV all of them do, a spread of 0.45 eV. The first polarisation lies along b and the last perpendicular to the ab plane, 90° apart. In between, the strongest absorption falls back to 0.61 per μm, at 1.70 eV.", "Up to 8 eV, the mean ε₂, smoothed by 0.1 eV, has peaks of 4.1 at 2.5 eV, 5.3 at 4.7 eV, 5.7 at 5.6 eV and 6.1 at 6.8 eV.", "Light of 589 nm lies above the direct gap, so the index there is the real part of a complex one, which we haven't tested and which can change fast with the wavelength. The mean index doesn't rise from 656 nm to 486, where it is 2.93 and 2.42, so it has no Abbe number.", "Sunlight (AM1.5G) offers 41.5 mA/cm² above the band gap of 1.17 eV, of which a film 500 nm thick on a mirror, with no reflection at its front, absorbs 25.6 by direct transitions. With only the radiative loss of a perfect absorber with that gap, a film's efficiency would be 20.4%. That is as uncertain as the absorption near the edge.", "The shift exceeds the gap that it corrects, so the strength of the absorption near the edge is uncertain. r²SCAN+rVV10 misplaces the f levels of Ce, so the transitions from or to them are unreliable.", "Spin–orbit coupling, which is left out, narrows the least direct gap by 0.12 eV, and may move the onsets by as much.", "The remaining notes are on the crystal's structure and ground state.", "Its Ce comes out tetravalent, with no moment, which is doubtful in a compound without N, O, F or Cl: in our tests Ce was trivalent in all 30 such compounds that had a gap and a measured structure, though most of their formulas ask for that. So the real crystal, if it exists, may have moments on Ce, and then a narrower gap or none, whatever the method's usual error."]}, "run_times": {"this_property": ["HSE06 single point with band energies (9 atoms, 80 k-points, bands at 4 k-points): 6.5 min on 16 vCPUs (AMD EPYC).", "r²SCAN+rVV10 single point with independent-particle optics (9 atoms, 135 k-points, 126 bands, k·p interpolation between the k-points): 61 s on 4 vCPUs (AMD EPYC).", "r²SCAN+rVV10 single point with independent-particle optics (9 atoms, 135 k-points, 1 k-point for the optics, 25 empty bands): 45 s on 4 vCPUs (AMD EPYC).", "Together these used 1.8 vCPU-hours."]}}